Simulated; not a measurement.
{"material": "amorphous Co₈₇Nb₁₃", "nominal_atomic_percent": {"Co": 87.0, "Nb": 13.0}, "how_its_cells_were_made": "The learned potential PET-OMat-S 1.0 cooled 4 melts of about 100 atoms (starting temperature 1800 to 1900 K) at 14 to 44 K/ps, with its pressure corrected to DFT's, to 45% of their starting temperature, and then to 300 K in a few ps. VASP, in r²SCAN at one k-point, with collinear spin from a ferromagnetic start, then relaxed each glass's atoms and volume at 0 K. So fast a quench leaves more disorder than a real glass has, and the composition may really crystallise or unmix.", "cell": "Number 2 of 4. One cell's values scatter about the glass's.", "atoms_in_the_cell": {"Co": 87, "Nb": 13}, "structure": {"method": "A learned potential's quench, relaxed in r²SCAN by VASP.", "cubic_cell_side_angstrom": 10.564, "positions_angstrom": {"Co": [[7.33, 1.54, 5.42], [7.48, 0.44, 9.46], [6.76, 2.31, 0.17], [1.3, 7.64, 10.35], [1.25, 9.49, 8.93], [6.58, 0.83, 3.1], [3.97, 6.84, 6.49], [9.22, 6.74, 2.59], [1.0, 1.62, 4.46], [5.35, 9.83, 8.46], [2.22, 2.97, 8.78], [8.25, 2.03, 7.51], [7.75, 3.84, 4.78], [1.96, 2.86, 6.44], [9.12, 1.97, 9.73], [2.96, 0.82, 5.58], [6.4, 4.49, 0.99], [9.84, 8.3, 4.63], [2.41, 1.5, 2.55], [5.99, 1.61, 8.03], [0.18, 3.6, 9.87], [3.81, 8.98, 4.93], [8.37, 8.24, 6.67], [0.91, 1.15, 9.51], [0.17, 10.54, 2.95], [5.84, 8.54, 5.95], [4.17, 10.53, 1.48], [1.68, 10.23, 0.9], [3.24, 5.12, 3.33], [7.15, 7.52, 1.45], [7.32, 10.26, 7.21], [10.1, 6.47, 6.72], [2.11, 5.16, 5.53], [9.42, 4.25, 2.93], [6.06, 6.19, 10.06], [2.93, 7.38, 3.48], [7.28, 5.58, 2.98], [9.05, 1.8, 3.71], [8.84, 4.39, 7.17], [3.13, 4.89, 7.63], [4.96, 6.67, 1.89], [0.77, 4.63, 7.63], [5.22, 0.32, 6.09], [9.03, 5.9, 4.79], [4.39, 0.66, 3.83], [9.9, 8.01, 8.71], [3.35, 9.65, 9.87], [9.57, 10.48, 8.2], [7.44, 9.85, 4.8], [6.54, 3.54, 6.8], [9.61, 7.61, 0.5], [5.1, 0.83, 10.14], [8.43, 1.21, 1.49], [2.63, 9.82, 3.08], [1.35, 3.84, 3.05], [3.22, 8.28, 1.26], [3.51, 0.98, 8.22], [5.3, 8.55, 0.14], [5.5, 2.6, 4.68], [3.19, 2.95, 4.34], [0.66, 5.98, 3.78], [1.6, 6.95, 7.9], [10.48, 2.43, 7.73], [5.86, 7.63, 8.04], [4.24, 2.69, 6.78], [4.11, 4.91, 0.84], [1.93, 5.25, 9.79], [5.38, 4.47, 3.32], [5.44, 5.28, 7.93], [0.3, 8.84, 6.84], [8.27, 5.79, 0.26], [8.72, 3.62, 0.77], [7.41, 4.0, 9.11], [6.69, 10.24, 0.98], [7.96, 6.29, 8.36], [2.92, 1.5, 0.07], [1.67, 7.48, 5.46], [1.36, 9.72, 4.94], [2.25, 3.56, 0.86], [7.45, 7.63, 4.14], [7.26, 3.03, 2.65], [1.19, 0.6, 7.12], [0.09, 5.26, 1.14], [5.02, 6.72, 4.34], [10.12, 5.81, 9.3], [4.55, 4.69, 5.58], [2.22, 6.12, 1.49]], "Nb": [[9.62, 0.26, 5.64], [4.67, 2.52, 1.87], [3.75, 6.95, 9.39], [0.2, 2.1, 1.53], [9.88, 10.08, 0.19], [10.31, 3.61, 5.23], [0.74, 8.19, 2.36], [5.47, 8.94, 3.01], [4.65, 3.47, 9.45], [8.52, 9.39, 2.56], [3.1, 9.16, 7.22], [6.86, 6.04, 6.02], [7.64, 8.54, 9.59]]}}, "density": {"method": "The volume that VASP's r²SCAN gave after the learned potential's quench.", "known_error": "Against 31 measured amorphous metals it was 3% high on average, and its root-mean-square error in a change was 9%.", "g_per_cm3": 8.92}}